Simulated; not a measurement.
{"property": "formation energy and charge levels of a defect in a 2D semiconductor or insulator", "host": "monolayer PtSe₂ (1T)", "formula": "PtSe2", "defect": "an interstitial of Ti inside the layer", "symbol": "Ti_i", "series": ["Interstitials in monolayer PtSe₂, with what is put in changing", "Monolayers with Ti as an interstitial, with the host changing"], "method": "Plane-wave PAW DFT in our DFT code, on a free-standing monolayer that repeats only in its plane, with no symmetry and no vibrations. r²SCAN+rVV10 made 107 rough relaxations in a cell of 36 sites at one k-point, from different sites, remade bonds, random moves and net spins, and from the lowest neutral shapes among 120 relaxations in the learned potential PET-MAD and in another. r²SCAN+rVV10 relaxed the lowest few at each charge in the main cell of 75 sites at Γ, and HSE06, which has no dispersion here, relaxed the lowest few of those, and each charge's shape at the next. r²SCAN+rVV10 also tried HSE06's lowest. rev-vdW-DF2 relaxed only r²SCAN+rVV10's lowest, or failing that HSE06's. Each of these three functionals has its own lattice, which is held. Forces were brought under 0.025 eV/Å. The charges from −2 to +2 were tried. The screened hybrid is a single point on HSE06's structure. It is r²SCAN with a share of exact exchange that follows the sheet's calculated screening, from 6% at short range to 100% at long range. Spin–orbit coupling is only in the values that name it, which are single points with any moment along the normal. Each listed charge's lowest state in the main cell was tested by our DFT code's search for lower electronic states. A charged cell is corrected to a lone defect by our own form of the dielectric-slab correction (after Komsa and others, Phys. Rev. X 4, 031044), with r²SCAN+rVV10's static polarisabilities and the far atoms' potentials.", "lab_check_and_known_error": "This kind missed its lab check for levels, sites and ionisation energies, and passed it for the type of doping. The levels were measured by tunnelling in Mo and W dichalcogenides on substrates, while these sheets are free, and are themselves uncertain by 0.1 to 0.35 eV. With spin–orbit shifts added, HSE06's one-electron levels missed 21 measured depths by 0.30 eV on average (14% of the gap, against a mark of 10%), mostly by being shallower, and ordered 87% of clearly different pairs rightly. Its charge transition levels missed 12 by 0.29 eV (15%), the screened hybrid's by 0.27 (14%), and both ordered only 55% rightly. HSE06 had the measured type of doping in 24 of 26 cases, and the site, shape or spin in 10 of 14, some of them measured on thicker crystals, and two hosts' ionisation energies missed by 3% on average. Before doubtful measurements were set aside those were 25 of 29, 10 of 15 and, for three hosts, 6%. No formation energy was checked against a measurement. In r²SCAN+rVV10, and mostly in Mo and W dichalcogenides, a cell about twice as large moved formation energies and levels by 0.02 eV on average (under 1% of the mean energy or gap), though a shallow carrier's can move by 0.2. In that functional VASP repeated 49 formation energies to 0.02 eV on average (0.7% of their mean size), and 99 levels to under 0.01 eV (0.3% of the gap). In 59 cases from across this kind, a search with three times the starts found an HSE06 state that was over 0.1 eV lower (4% of a typical gap) at 10 of 195 charges, by up to 0.85 eV, though at none in a Mo or W dichalcogenide.", "definitions": "A defect counts as named while its guests stay near their sites and no other atom leaves its own by most of a bond. Other defects of the same atoms, such as swaps, weren't searched in full. Charge transition levels are thermodynamic, between the lowest shapes and spins found at each charge, and include the weakly screened energy of charging a sheet in vacuum. Of the band gaps, only the screened hybrid's and G₀W₀'s have that energy too, so a level just beyond another method's edge (a negative depth) can be inside a free sheet's gap. The screened hybrid's depths can be a few tenths of an eV too large, as its gap is mostly wider than G₀W₀'s and lacks spin–orbit coupling. A substrate or a dielectric would narrow the gap, and make donors and acceptors shallower. A carrier spreads over the cell if its mean weight on the outer half of the atoms is over 60% of that on all. A charge that is only such a carrier isn't counted, and a method that doesn't hold a charge has no value for its levels. A defect that is positive at mid-gap acts as a donor, and one that is negative as an acceptor, while a neutral one may still be a deep trap. There two charges are given where a level lies within 0.1 eV, and a neutral defect's spread carrier counts as given up. The screening length is 2π times the in-plane polarisability. One-electron levels are Kohn–Sham eigenvalues above that method's valence band, aligned by the far atoms with no charge correction. They're among the ten bands on either side of the last filled one, less those that spread over the cell. Without spin or spin–orbit coupling each holds two electrons. HSE06's solid reservoirs have r²SCAN+rVV10's cells, which are scaled to its own minimum unless they hold layers, chains or molecules. In a limit that is rich in one of the host's elements, the monolayer sets the other's, and no further compound is considered. A method in which the monolayer is unstable against its elements has no such limits. Heights count from the bent sheet, and nearest atoms are in Å from the defect's middle, with z along the normal. Moments are Hirshfeld's. A small v is a vacancy.", "notes": ["HSE06 suits metals poorly, so its formation energies that rest on metallic Pt are less sure, though the levels don't rest on that. In HSE06, r²SCAN+rVV10 and rev-vdW-DF2 that metal has a cohesion of about 4.9, 6.1 and 5.9 eV an atom.", "Ti_i(+2) is counted, in r²SCAN+rVV10 and the runs that start from it, with another shape. There: One Pt lies 1.63 Å along the normal and 0.25 Å sideways from a site of Pt, with 1 Ti at 2.34 Å and 3 Se at 2.38, 2.42 and 2.46 Å. From it, that site's other neighbours are 3 Se at 3.79, 3.92 and 4.04 Å. One Ti lies 0.70 Å along the normal from a site of Pt, with 1 Pt at 2.34 Å and 5 Se at 2.42, 2.45 (×2), 3.14 and 3.29 Å.", "In HSE06 the level to the charge -2 lies well inside the conduction band, and isn't listed."], "host_values": {"lattice_constants_Å": {"HSE06": [3.692], "r²SCAN+rVV10": [3.684], "rev-vdW-DF2": [3.719]}, "bonds_in_HSE06_Å": {"Pt–Se": [2.5]}, "band_gap_eV": {"HSE06": 1.98, "screened hybrid": 2.47, "r²SCAN+rVV10": 1.57, "rev-vdW-DF2": 1.3, "r²SCAN+rVV10 with spin–orbit coupling": 1.4, "G₀W₀ from r²SCAN, on HSE06's structure": 2.35}, "valence_band_from_the_vacuum_eV": {"HSE06": -6.13, "screened hybrid": -6.44, "r²SCAN+rVV10": -5.95, "rev-vdW-DF2": -5.86, "r²SCAN+rVV10 with spin–orbit coupling": -5.75}, "static_screening_length_in_r²SCAN+rVV10_Å": 45.9, "formation_energy_eV_per_formula_unit": {"HSE06": -1.55, "r²SCAN+rVV10": -1.06, "rev-vdW-DF2": -0.88}}, "formation_energy_when_neutral_eV": {"from hcp Ti": {"HSE06": -0.89, "r²SCAN+rVV10": -0.83, "rev-vdW-DF2": -0.72}}, "energy_released_as_the_free_neutral_atom_joins_the_sheet_eV": {"HSE06": 4.98, "r²SCAN+rVV10": 5.7, "rev-vdW-DF2": 6.13}, "charge_with_the_Fermi_level_at_mid_gap": {"HSE06": "0", "screened hybrid": "0", "r²SCAN+rVV10": "0", "rev-vdW-DF2": "0"}, "charges_stable_within_the_gap": {"HSE06": [1, 0, -1], "screened hybrid": [1, 0, -1]}, "charge_transition_levels": [{"transition": "(+2/+1)", "caution": "Some of these results are doubtful; see the notes after them.", "from_the_vacuum_eV": {"HSE06": -6.52, "screened hybrid": -6.64, "r²SCAN+rVV10": -6.56, "rev-vdW-DF2": -6.48, "r²SCAN+rVV10 with spin–orbit coupling": -6.56}, "above_the_valence_band_eV": {"HSE06": -0.38, "screened hybrid": -0.2, "r²SCAN+rVV10": -0.61, "rev-vdW-DF2": -0.62, "r²SCAN+rVV10 with spin–orbit coupling": -0.81}, "below_the_conduction_band_eV": {"HSE06": 2.36, "screened hybrid": 2.67, "r²SCAN+rVV10": 2.19, "rev-vdW-DF2": 1.92, "r²SCAN+rVV10 with spin–orbit coupling": 2.2}, "notes_on_the_results": {"caution": ["At the charge +2, r²SCAN+rVV10 has another shape or spin than HSE06, and rev-vdW-DF2 starts from that."]}}, {"transition": "(+1/0)", "from_the_vacuum_eV": {"HSE06": -5.73, "screened hybrid": -5.69, "r²SCAN+rVV10": -5.64, "rev-vdW-DF2": -5.71, "r²SCAN+rVV10 with spin–orbit coupling": -5.61}, "above_the_valence_band_eV": {"HSE06": 0.4, "screened hybrid": 0.75, "r²SCAN+rVV10": 0.31, "rev-vdW-DF2": 0.15, "r²SCAN+rVV10 with spin–orbit coupling": 0.14}, "below_the_conduction_band_eV": {"HSE06": 1.58, "screened hybrid": 1.72, "r²SCAN+rVV10": 1.26, "rev-vdW-DF2": 1.16, "r²SCAN+rVV10 with spin–orbit coupling": 1.25}}, {"transition": "(0/-1)", "from_the_vacuum_eV": {"HSE06": -4.32, "screened hybrid": -4.22, "r²SCAN+rVV10": -4.23, "rev-vdW-DF2": -4.33, "r²SCAN+rVV10 with spin–orbit coupling": -4.21}, "above_the_valence_band_eV": {"HSE06": 1.81, "screened hybrid": 2.23, "r²SCAN+rVV10": 1.72, "rev-vdW-DF2": 1.53, "r²SCAN+rVV10 with spin–orbit coupling": 1.54}, "below_the_conduction_band_eV": {"HSE06": 0.17, "screened hybrid": 0.25, "r²SCAN+rVV10": -0.15, "rev-vdW-DF2": -0.22, "r²SCAN+rVV10 with spin–orbit coupling": -0.14}}], "agreement_of_the_methods": "HSE06, r²SCAN+rVV10 and rev-vdW-DF2 agree on the sign of the formation energy from the elements, and span 0.17 eV, or 19% of the largest. HSE06, screened hybrid, r²SCAN+rVV10 and rev-vdW-DF2 agree on its charge at mid-gap. From the vacuum, the 4 functionals' (+2/+1) levels span 0.16 eV, or 8% of HSE06's gap. From the vacuum, the 4 functionals' (+1/0) levels span 0.09 eV, or 5% of HSE06's gap. From the vacuum, the 4 functionals' (0/-1) levels span 0.11 eV, or 6% of HSE06's gap.", "states": [{"charge": 2, "method": "HSE06", "net_spin_μB": 0, "structure": "One Pt lies 1.47 Å along the normal and 0.85 Å sideways from a site of Pt, with 3 Se at 2.39 Å and 1 Ti at 2.52 Å. From it, that site's other neighbours are 3 Se at 3.29 and 4.23 (×2) Å. One Ti lies 0.32 Å along the normal and 0.84 Å sideways from a site of Pt, with 4 Se at 2.38, 2.41 (×2) and 2.70 Å and 3 Pt at 2.52 and 3.01 (×2) Å. The sheet bends by 0.2 Å across the cell.", "Bader_charges_e": ["Pt -0.14", "Ti +1.71"], "one_electron_levels_in_the_gap_eV": {"HSE06": ["1.13: empty, 53% on Se, 38% on Pt, 10% on Ti", "1.58: empty, 44% on Se, 32% on Pt, 24% on Ti", "1.68: empty, 53% on Se, 37% on Pt, 11% on Ti", "1.79: empty, 48% on Se, 29% on Pt, 23% on Ti"], "r²SCAN+rVV10 with spin–orbit coupling": ["0.26 (×2): empty", "0.92 (×2): empty", "0.97 (×2): empty", "1.19 (×2): empty"]}, "charge_correction_eV": 3.02, "nearest_atoms": ["Pt 0.73 0.42 1.67", "Ti -0.73 -0.42 -0.20", "Se 1.59 0.92 -0.51", "Se -2.11 -1.22 1.57", "Se -0.14 2.65 1.77", "Se 2.22 -1.45 1.77", "Se -2.01 1.18 -1.46", "Se 0.02 -2.33 -1.46", "Pt -1.86 -3.21 0.01", "Pt -3.71 -0.01 0.01", "Pt 3.75 -0.07 0.26", "Pt 1.81 3.28 0.26", "Se 3.74 2.16 1.53", "Se -3.72 -2.15 -1.32", "Pt -1.88 3.24 0.06", "Pt 1.87 -3.25 0.06"], "next_states_found": [{"higher_by_eV": {"HSE06": 0.16}, "net_spin_μB": 0, "structure": "One Pt lies 1.65 Å along the normal and 0.27 Å sideways from a site of Pt, with 1 Ti at 2.35 Å and 3 Se at 2.38, 2.42 and 2.46 Å. From it, that site's other neighbours are 3 Se at 3.76, 3.93 and 4.07 Å. One Ti lies 0.69 Å along the normal from a site of Pt, with 1 Pt at 2.35 Å and 5 Se at 2.42, 2.45 (×2), 3.08 and 3.27 Å."}, {"higher_by_eV": {"HSE06": 0.29}, "net_spin_μB": 2, "structure": "One Pt lies 1.79 Å along the normal from a site of Pt, with 1 Ti at 2.36 Å and 3 Se at 2.44 Å. From it, that site's other neighbours are 3 Se at 3.99 Å. One Ti lies 0.58 Å along the normal from a site of Pt, with 1 Pt at 2.36 Å and 6 Se at 2.43 (×3), 3.22 and 3.24 (×2) Å."}]}, {"charge": 1, "method": "HSE06", "net_spin_μB": 1, "structure": "One Pt lies 1.75 Å along the normal and 0.37 Å sideways from a site of Pt, with 1 Ti at 2.36 Å and 3 Se at 2.41 (×2) and 2.58 Å. From it, that site's other neighbours are 3 Se at 3.55 and 4.16 (×2) Å. One Ti lies 0.51 Å along the normal and 0.26 Å sideways from a site of Pt, with 3 Pt at 2.36 and 3.46 (×2) Å and 4 Se at 2.44 (×2), 2.51 and 2.70 Å.", "largest_moments_μB": ["Pt 0.40", "Se 0.15", "Se 0.05", "Se 0.05"], "Bader_charges_e": ["Pt -0.22", "Ti +1.76"], "one_electron_levels_in_the_gap_eV": {"HSE06": ["0.19: up, filled, 67% on Se, 29% on Pt", "1.74 (×2): up, empty, 44% on Se, 29% on Ti, 28% on Pt", "1.88: up, empty, 52% on Se, 34% on Pt, 15% on Ti", "0.11: down, filled, 78% on Se, 21% on Pt", "1.13: down, empty, 48% on Se, 47% on Pt, 5% on Ti", "1.77 (×2): down, empty, 45% on Se, 29% on Pt, 26% on Ti", "1.90: down, empty, 53% on Se, 34% on Pt, 13% on Ti"], "r²SCAN+rVV10 with spin–orbit coupling": ["0.16: filled", "0.59: empty", "1.06 (×2): empty", "1.11 (×2): empty", "1.28 (×2): empty"]}, "charge_correction_eV": 0.74, "nearest_atoms": ["Pt 0.27 0.16 1.79", "Ti -0.27 -0.16 -0.48", "Se -0.17 2.52 1.66", "Se 2.10 -1.41 1.66", "Se 0.03 -2.34 -1.52", "Se -2.01 1.19 -1.52", "Se 1.79 1.03 -1.29", "Se -1.94 -1.12 1.42", "Pt -1.85 -3.21 -0.03", "Pt -3.70 0.01 -0.03", "Pt 3.61 -0.07 0.10", "Pt 1.74 3.17 0.10", "Pt -1.92 3.23 0.01", "Pt 1.83 -3.28 0.01", "Se 3.60 2.08 1.38"], "next_states_found": [{"higher_by_eV": {"HSE06": 0.03}, "net_spin_μB": 1, "structure": "One Pt lies 1.48 Å along the normal and 0.94 Å sideways from a site of Pt, with 1 Ti at 2.39 Å and 3 Se at 2.39 (×2) and 2.63 Å. From it, that site's other neighbours are 3 Se at 3.43 and 4.16 (×2) Å. One Ti lies 0.16 Å along the normal and 0.77 Å sideways from a site of Pt, with 4 Se at 2.39, 2.42 (×2) and 2.81 Å and 3 Pt at 2.39 and 3.07 (×2) Å. The sheet bends by 0.2 Å across the cell."}]}, {"charge": 0, "method": "HSE06", "net_spin_μB": 0, "structure": "One Pt lies 1.84 Å along the normal and 0.71 Å sideways from a site of Pt, with 1 Ti at 2.36 Å and 3 Se at 2.38 (×2) and 3.05 Å. From it, that site's other neighbours are 3 Se at 3.38 and 4.27 (×2) Å. One Ti lies 0.24 Å along the normal and 0.37 Å sideways from a site of Pt, with 3 Pt at 2.36 and 3.38 (×2) Å and 4 Se at 2.45 (×2), 2.51 and 2.64 Å.", "Bader_charges_e": ["Pt -0.33", "Ti +1.77"], "one_electron_levels_in_the_gap_eV": {"HSE06": ["0.16: filled, 72% on Se, 27% on Pt", "0.32: filled, 59% on Se, 36% on Pt", "1.87: empty, 51% on Se, 35% on Pt, 15% on Ti", "1.98: empty, 53% on Se, 33% on Pt, 14% on Ti"], "r²SCAN+rVV10 with spin–orbit coupling": ["0.12 (×2): filled", "0.31 (×2): filled", "1.24 (×2): empty", "1.31 (×2): empty"]}, "nearest_atoms": ["Pt 0.47 0.27 1.94", "Ti -0.47 -0.27 -0.16", "Se 1.65 0.95 -1.15", "Se -0.21 2.55 1.72", "Se 2.10 -1.45 1.72", "Se -0.07 -2.35 -1.40", "Se -2.07 1.11 -1.40", "Se -2.14 -1.23 1.44", "Pt -1.99 -3.29 -0.02", "Pt -3.84 -0.08 -0.02", "Se 3.53 2.04 1.40", "Pt 3.55 -0.13 0.14", "Pt 1.66 3.13 0.14", "Pt -2.01 3.15 0.09", "Pt 1.72 -3.32 0.09"], "next_states_found": [{"higher_by_eV": {"HSE06": 0.17}, "net_spin_μB": 0, "structure": "One Pt lies 1.62 Å along the normal from a site of Pt, with 1 Ti at 2.22 Å and 3 Se at 2.48 Å. From it, that site's other neighbours are 3 Se at 3.84 (×2) and 3.86 Å. One Ti lies 0.60 Å along the normal from a site of Pt, with 1 Pt at 2.22 Å and 6 Se at 2.46 (×3) and 3.26 (×3) Å."}]}, {"charge": -1, "method": "HSE06", "net_spin_μB": 1, "structure": "One Pt lies 1.92 Å along the normal and 0.76 Å sideways from a site of Pt, with 2 Se at 2.37 Å and 1 Ti at 2.39 Å. From it, that site's other neighbours are 4 Se at 3.09, 3.56, 4.37 and 4.40 Å. One Ti lies 0.27 Å along the normal and 0.14 Å sideways from a site of Pt, with 1 Pt at 2.39 Å and 6 Se at 2.54 (×2), 2.59, 2.62, 3.30 and 3.32 Å.", "largest_moments_μB": ["Ti 0.88"], "Bader_charges_e": ["Pt -0.39", "Ti +1.63"], "one_electron_levels_in_the_gap_eV": {"HSE06": ["0.32: up, filled, 66% on Se, 33% on Pt", "0.53: up, filled, 59% on Se, 38% on Pt", "0.77: up, filled, 64% on Ti, 26% on Se, 10% on Pt", "0.32: down, filled, 67% on Se, 32% on Pt", "0.53: down, filled, 60% on Se, 38% on Pt"], "r²SCAN+rVV10 with spin–orbit coupling": ["0.22 (×2): filled", "0.40 (×2): filled", "1.14: filled"]}, "charge_correction_eV": 0.77, "nearest_atoms": ["Pt 0.39 0.22 2.00", "Ti -0.39 -0.22 -0.21", "Se -0.29 2.47 1.70", "Se 2.00 -1.50 1.71", "Se -2.25 1.03 -1.43", "Se -0.23 -2.46 -1.39", "Se 1.67 0.96 -1.24", "Se -2.22 -1.29 1.34", "Se 3.43 1.97 1.39", "Pt -3.98 -0.16 -0.04", "Pt -2.12 -3.38 -0.03", "Pt 3.46 -0.18 0.12", "Pt 1.58 3.08 0.12", "Pt -2.12 3.06 0.06", "Pt 1.60 -3.38 0.08"], "next_states_found": [{"higher_by_eV": {"HSE06": 0.2}, "net_spin_μB": 1, "structure": "One Pt lies 1.85 Å along the normal and 0.74 Å sideways from a site of Pt, with 2 Se at 2.37 Å and 1 Ti at 2.42 Å. From it, that site's other neighbours are 4 Se at 3.08, 3.40 and 4.33 (×2) Å. One Ti lies 0.27 Å along the normal and 0.38 Å sideways from a site of Pt, with 3 Pt at 2.42 and 3.38 (×2) Å and 4 Se at 2.45 (×2), 2.52 and 2.66 Å."}]}], "lowest_neutral_shapes_of_the_search": [{"method": "r²SCAN+rVV10, roughly, in the small cell", "above_the_lowest_eV": 0.0, "net_spin_μB": 0, "structure": "One Pt lies 1.84 Å along the normal and 0.57 Å sideways from a site of Pt, with 3 Se at 2.38 (×2) and 2.84 Å and 1 Ti at 2.39 Å. From it, that site's other neighbours are 3 Se at 3.44, 4.23 and 4.32 Å. One Ti lies 0.32 Å along the normal and 0.43 Å sideways from a site of Pt, with 3 Pt at 2.39, 3.28 and 3.35 Å and 4 Se at 2.45 (×2), 2.50 and 2.64 Å."}, {"method": "r²SCAN+rVV10, roughly, in the small cell", "above_the_lowest_eV": 0.11, "net_spin_μB": 0, "structure": "One Pt lies 1.64 Å along the normal from a site of Pt, with 1 Ti at 2.25 Å and 3 Se at 2.46 (×2) and 2.47 Å. From it, that site's other neighbours are 3 Se at 3.88 (×2) and 3.89 Å. One Ti lies 0.61 Å along the normal from a site of Pt, with 1 Pt at 2.25 Å and 6 Se at 2.45 (×3), 3.26 (×2) and 3.28 Å."}, {"method": "r²SCAN+rVV10, roughly, in the small cell", "above_the_lowest_eV": 0.5, "net_spin_μB": 2, "structure": "One Pt lies 1.73 Å along the normal and 0.30 Å sideways from a site of Pt, with 1 Ti at 2.36 Å and 3 Se at 2.39, 2.41 and 2.53 Å. From it, that site's other neighbours are 3 Se at 3.67, 3.97 and 4.27 Å. One Ti lies 0.58 Å along the normal and 0.21 Å sideways from a site of Pt, with 2 Pt at 2.36 and 3.49 Å and 5 Se at 2.46, 2.49 (×2), 2.90 and 3.25 Å."}, {"method": "r²SCAN+rVV10, roughly, in the small cell", "above_the_lowest_eV": 0.54, "net_spin_μB": 0, "structure": "One Pt lies 1.61 Å along the normal and 0.52 Å sideways from a site of Pt, with 4 Se at 2.42 (×2), 2.54 and 2.56 Å and 1 Ti at 2.69 Å. From it, that site's other neighbours are 3 Se at 3.18 and 4.30 (×2) Å. One Se lies 0.35 Å outwards and 1.17 Å sideways from a site of Se, with 3 Pt at 2.50 (×2) and 2.56 Å. From it, that site's other neighbours are 1 Pt at 3.63 Å. One Ti lies 0.71 Å along the normal and 0.81 Å sideways from a site of Pt, with 5 Se at 2.46 (×2), 2.49, 2.62 and 2.75 Å and 3 Pt at 2.69 and 3.02 (×2) Å. Those two sites are 4.46 Å apart. Of the host's atoms, these have drawn apart: Pt–Se from 2.51 to 3.49 Å."}], "run_times": ["r²SCAN+rVV10 single point in our DFT code (36 atoms): 16 s on 4 vCPUs (AMD EPYC).", "r²SCAN+rVV10 rough relaxations of the search, up to eight in turn, in our DFT code, 23 runs (37 atoms): 51 to 2,375 s each on 4 vCPUs (AMD EPYC, Intel Xeon).", "relaxations with a learned potential, and not DFT (37 atoms): 13 s on one shared H100.", "relaxations with the learned potential PET-MAD, and not DFT (37 atoms): 106 s on 16 vCPUs (Intel Xeon).", "r²SCAN+rVV10 single point in our DFT code, 7 runs (75 to 76 atoms): 33 to 188 s each on 16 vCPUs (AMD EPYC, Intel Xeon).", "r²SCAN+rVV10 relaxation in our DFT code, 19 runs (76 atoms): 70 to 641 s each on 16 vCPUs (AMD EPYC, AMD EPYC 9755, Intel Xeon, Intel Xeon 6975P-C).", "HSE06 single point in our DFT code (75 atoms): 15 s on one H200.", "HSE06 relaxation in our DFT code, 21 runs (76 atoms): 11 to 32 s each on one H100.", "HSE06 search for a lower electronic state in our DFT code, 7 runs (76 atoms): 26 to 47 s each on one H100.", "r²SCAN+rVV10 search for a lower electronic state in our DFT code, 8 runs (76 atoms): 157 to 1,095 s each on 16 vCPUs (AMD EPYC, Intel Xeon, Intel Xeon 6975P-C).", "screened hybrid single point in our DFT code (75 atoms): 23 s on one H200.", "screened hybrid single point with a search for a lower electronic state in our DFT code, 5 runs (76 atoms): 42 to 120 s each on one H100.", "rev-vdW-DF2 single point in our DFT code (75 atoms): 21 s on 16 vCPUs (AMD EPYC).", "rev-vdW-DF2 relaxation with a search for a lower electronic state in our DFT code, 5 runs (76 atoms): 120 to 227 s each on 16 vCPUs (AMD EPYC, Intel Xeon).", "r²SCAN+rVV10 spin–orbit single point in our DFT code (75 atoms): 12 s on one H100.", "r²SCAN+rVV10 spin–orbit single point with a search for a lower electronic state in our DFT code, 5 runs (76 atoms): 20 to 53 s each on one H100."]}